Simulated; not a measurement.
{"formula": "CsSb(PO4)2", "space_group": "P-3", "property": "point defect", "of": {"defect": "interstitial H"}, "method": {"name": "DD-RSH-CAM supercell at one k-point, with the atoms held where r²SCAN left them after a search in PBEsol, and corrected for its size", "program": "VASP 6.6.1, with our DFT code for the band gap and the permittivities, and pydefect 0.10.1 for the correction"}, "notes": ["Charges from +1 to −1 were calculated, in a supercell of 48 atoms whose images lie 9.7 Å apart. There, at one mean-value k-point, away from Γ, VASP relaxed 13 defect structures with PBEsol, and then, with r²SCAN, the best at each charge that the defect held. A relaxation stops, often at its first step in the second functional, once it is predicted to gain under 4 meV more in the first or 8 meV in the second, and that gain is counted. One that runs out of steps may have up to 50 meV left. The size correction (after Kumagai and Oba) uses a static permittivity of 6.0 to 6.7 by axis.", "VASP then ran DD-RSH-CAM on four of the defect's structures and on the perfect cell, with the atoms held. Those are the states that were stable in r²SCAN or might become so, and the hybrid hasn't tested any other charge. The valence-band top is the perfect cell's highest level, moved by r²SCAN's step from its k-point to the true top, and the gap of 8.1 eV is DD-RSH-CAM's by our DFT code. These values leave out spin–orbit coupling, which hardly changes the ground state's gap. DD-RSH-CAM's share of exact exchange falls from 100% at short range to 38% at long range, which is the inverse of the crystal's electronic permittivity, and is half way between at 0.4 Å.", "Only its likeliest places were calculated, so a lower one may have been missed. Only the nearest neighbours are listed, so longer bonds may be left out.", "In our tests on nine oxides of Zn, Cd or main-group metals, DD-RSH-CAM's gap was always wider than the measured one, by 0.7 eV on average. So this gap may be too wide, and levels may lie nearer one edge or both than is given.", "The remaining notes are on the crystal's structure and ground state.", "The gap in r²SCAN is typically 20 to 30% too narrow, by our tests."], "caution": "Some of these results are doubtful; see the notes after them.", "structure": {"cell": {"a": 4.851, "c": 9.269}, "sites": [["Cs", "1a", 0, 0, 0], ["Sb", "1b", 0, 0, 0.5], ["P", "2d", "1/3", "2/3", 0.3123], ["O", "2d", "1/3", "2/3", 0.1528], ["O", "6g", 0.0551, 0.3498, 0.3745]], "relaxed_in": "r²SCAN", "starting_structure": "a measured one from the Crystallography Open Database"}, "values": {"host_band_gap_eV": 8.08, "stable_charges": [1, -1], "transition_levels": [{"charges": "+1/-1", "above_valence_band_eV": 5.35, "below_conduction_band_eV": 2.73}]}, "ground_state": {"method": "r²SCAN", "program": "our DFT code", "energy_above_hull_meV_per_atom": 0, "magnetic_order": "none"}, "notes_on_the_results": {"notes": ["As the Fermi level rises through the gap, the defect's charge goes from +1 to −1. (+1/−1) lies 5.35 eV above the valence-band top and 2.73 eV below the conduction-band bottom. It takes more than one electron at once (negative U), and there the charge 0 lies 1.06 eV higher.", "Counting from the valence-band top, the study from r²SCAN's energies, in HSE06's gap of 5.2 eV, has (+1/−1) at 3.08 eV. That puts (+1/−1) 2.16 eV below HSE06's conduction-band bottom.", "At a charge of +1, it has 1 O at 0.99 Å. At a charge of −1, it has 1 O at 1.03 Å, and 2 O atoms have moved 1.6 Å towards it.", "At a charge of −1, DD-RSH-CAM leaves a force of 2.0 eV/Å, net of any in the perfect cell, on an atom, so that state might gain up to some tenths of an eV by relaxing.", "In r²SCAN the lowest state at a charge of −1 came from the proton's own structure, and lies 0.48 eV below the best from the other starting structures. From +1 to that state the H stays bonded to O, and one Sb–O bond lengthens from 2.01 to 3.18 Å."], "on_the_method": {"known_error": "This sort of defect wasn't checked systematically, but donors' levels deeper than 0.1 eV were 0.4 eV from measured ones on average, and anion vacancies' 0.2 eV."}}, "run_times": {"this_property": ["Our DFT code, r²SCAN DFPT permittivity and Born charges with their ground state (12 atoms, 75 k-points, further k-points of its own for the field's response): 12 s on 16 vCPUs (AMD EPYC).", "Our DFT code, RPA@r²SCAN dielectric matrix at one q-point with its ground state (12 atoms, 4 k-points, 788 empty bands, 150 eV screening cutoff): 11 s on 16 vCPUs (AMD EPYC).", "Our DFT code, DD-RSH-CAM single point (12 atoms, 32 k-points): 21 s on 16 vCPUs (AMD EPYC).", "Our DFT code, DD-RSH-CAM's screened stand-in single point with band energies (12 atoms, 32 k-points, bands at 1 k-point): 19 s on 16 vCPUs (AMD EPYC).", "Our DFT code, r²SCAN single point (12 atoms, 75 k-points): 6 s on 4 vCPUs (AMD EPYC).", "Our DFT code, HSE06 single point with band energies (12 atoms, 32 k-points, bands at 1 k-point): 22 s on 16 vCPUs (AMD EPYC).", "Our DFT code, r²SCAN single point with band energies (12 atoms, 144 k-points, bands at 4 k-points): 9 s on 4 vCPUs (AMD EPYC).", "Our DFT code, r²SCAN DFPT Γ-point phonons, permittivity and Born charges with their ground state (12 atoms, 75 k-points, further k-points of its own for the field's response): 21 s on 16 vCPUs (AMD EPYC).", "pydefect, finite-size charge corrections, 17 runs: 2 to 3 s each on 4 vCPUs (AMD EPYC), summing to 37 s.", "Its runs, timed or not, include those on the perfect crystal, and the semilocal search for the defect's structures."]}}